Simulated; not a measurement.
{"formula": "YScZn2Sn2", "space_group": "P6_3/mmc", "property": "surface energy and work function", "of": {"face": "(1 0 -1 0)", "termination": "0.5 Sc (out of YSc), with Zn (out of ZnSn) at 1.27 Å, Sn (out of ZnSn) at 2.53 Å, YSc0.5 (out of YSc) at 3.80 Å and ZnSn at 5.07 Å beneath it as cut"}, "method": {"name": "r²SCAN on a slab", "program": "dft", "known_error": "In our r²SCAN tests, work functions were 0.2 eV too low on average and up to 0.7 (37 faces of 16 crystals), and five elements' mean surface energies within 21% of measurement; compounds' are untested."}, "notes": ["The surface stress is rough: in our test on one face of a metal, it went from 0.8 to 1.9 N/m with the mesh and the thickness.", "The cut isn't flat, but goes round some atoms.", "The slab is bare and stoichiometric. A learned potential (PET-OMat) chose its cut and starting positions, from which r²SCAN relaxed it. A reconstruction may have been missed, and no other thickness was tried.", "The values leave out spin–orbit coupling."], "structure": {"cell": {"a": 4.387, "c": 15.775}, "sites": [["Y", "2a", 0, 0, 0], ["Sc", "2b", 0, 0, 0.25], ["Zn", "4f", "1/3", "2/3", 0.1672], ["Sn", "4f", "1/3", "2/3", 0.6179]], "relaxed_in": "r²SCAN", "starting_structure": "a calculated one from the Open Quantum Materials Database", "slab": {"atoms": 36, "thickness_A": 11.4, "surface_cell": {"a": 4.39, "b": 15.78, "gamma": 90.0}}}, "values": {"surface_energy_J_per_m2": 1.34, "work_function_eV": 3.48, "tensile_surface_stress_averaged_over_directions_N_per_m": 0.7, "outer_atoms_move_out_from_slab_middle_A": {"Sc": -0.42}}, "ground_state": {"method": "r²SCAN", "program": "dft", "energy_above_hull_meV_per_atom": 0, "magnetic_order": "none"}, "notes_on_the_results": {"notes": ["The cut breaks 11.6 Sc–Sn (3.28 Å), 11.6 Y–Zn (3.66 Å), 5.8 Sc–Zn (2.85 Å), 5.8 Y–Sn (3.14 Å) and 5.8 Zn–Sn (2.65 Å) bonds per nm², for the two new faces together.", "Another cut of this face gives 1.37 J/m²."]}, "run_times": {"this_property": ["The learned potential PET-OMat, first guess at the structure, which DFT may not use (12 atoms): 11 s on 4 vCPUs (Intel Xeon).", "The learned potential PET-OMat, screening and relaxations of candidate slabs, 3 runs (at most 112 atoms): from 35 s (1 face) to 7.4 min (14 faces) on 16 vCPUs (AMD EPYC), summing to 10 min.", "r²SCAN relaxation in a fixed cell, 4 runs (cell with vacuum): from 35 s (36 atoms, 27 k-points, 5 steps) to 53 s (48 atoms, 18 k-points, 6 steps) on 16 vCPUs, summing to 2.8 min.", "r²SCAN single point, 7 runs: from 45 s (48 atoms, 39 k-points, cell with vacuum) to 77 s (24 atoms, 104 k-points, cell with vacuum) on 16 vCPUs, summing to 6.9 min.", "Together these used 5.3 vCPU-hours.", "These runs were for 4 cuts of its faces together."]}}